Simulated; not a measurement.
{"formula": "Fe2P2O7", "space_group": "P2_1/c", "property": "Raman spectrum", "method": {"name": "harmonic modes at Γ, from force constants by displacements in r²SCAN+U", "program": "The DFT code, with our own scripts for the modes and their symmetries", "known_error": "In our tests on 11 magnets with a gap, ten of them with a U, half of 62 measured Raman lines were met within 1.2%, and nine in ten within 3.8%."}, "notes": ["Only a few kinds of bond are examined in naming a mode's motion, so it may also stretch others.", "Scattering by magnons is left out.", "The remaining notes are on the crystal's structure and ground state.", "In our tests on oxides, the gap in r²SCAN with a U missed measured ones by 0.5 eV on average, and was about as often too wide as too narrow.", "r²SCAN+U can choose the wrong magnetic order, or give one to a crystal that really has none."], "caution": "The crystal's structure or ground state is in some doubt; see the notes after the results.", "values": {"lines_allowed_by_symmetry": 30, "strongest_line_cm-1": null, "strongest_line_percent_of_area": null, "strongest_line_efficiency_1e-9_per_cm_per_sr": null, "total_efficiency_1e-9_per_cm_per_sr": null, "lines": [{"frequency_cm-1": 88, "symmetry": "Ag", "kinetic_energy_and_motion": "Fe 59%, O 30%"}, {"frequency_cm-1": 118, "symmetry": "Ag", "kinetic_energy_and_motion": "Fe 81%"}, {"frequency_cm-1": 136, "symmetry": "Bg", "kinetic_energy_and_motion": "Fe 97%"}, {"frequency_cm-1": 180, "symmetry": "Ag", "kinetic_energy_and_motion": "Fe 57%, O 30%"}, {"frequency_cm-1": 182, "symmetry": "Bg", "kinetic_energy_and_motion": "Fe 73%, O 17%"}, {"frequency_cm-1": 210, "symmetry": "Ag", "kinetic_energy_and_motion": "O 77%, Fe 19%; turns P₂O₇ groups"}, {"frequency_cm-1": 212, "symmetry": "Bg", "kinetic_energy_and_motion": "O 81%; turns P₂O₇ groups"}, {"frequency_cm-1": 228, "symmetry": "Bg", "kinetic_energy_and_motion": "Fe 71%, O 23%"}, {"frequency_cm-1": 244, "symmetry": "Ag", "kinetic_energy_and_motion": "O 54%, Fe 36%; stretches Fe–O"}, {"frequency_cm-1": 271, "symmetry": "Bg", "kinetic_energy_and_motion": "O 67%, Fe 20%; turns P₂O₇ groups"}, {"frequency_cm-1": 305, "symmetry": "Ag", "kinetic_energy_and_motion": "O 62%, Fe 30%; turns P₂O₇ groups"}, {"frequency_cm-1": 310, "symmetry": "Bg", "kinetic_energy_and_motion": "O 71%, P 21%; turns P₂O₇ groups"}, {"frequency_cm-1": 358, "symmetry": "Ag", "kinetic_energy_and_motion": "O 87%; bends P₂O₇ groups"}, {"frequency_cm-1": 361, "symmetry": "Bg", "kinetic_energy_and_motion": "O 82%, P 17%; bends P₂O₇ groups"}, {"frequency_cm-1": 376, "symmetry": "Ag", "kinetic_energy_and_motion": "O 84%; bends P₂O₇ groups"}, {"frequency_cm-1": 388, "symmetry": "Bg", "kinetic_energy_and_motion": "O 89%; bends P₂O₇ groups"}, {"frequency_cm-1": 431, "symmetry": "Ag", "kinetic_energy_and_motion": "O 90%; bends P₂O₇ groups"}, {"frequency_cm-1": 454, "symmetry": "Bg", "kinetic_energy_and_motion": "O 80%, P 16%; bends P₂O₇ groups"}, {"frequency_cm-1": 522, "symmetry": "Ag", "kinetic_energy_and_motion": "O 70%, P 28%; bends P₂O₇ groups"}, {"frequency_cm-1": 529, "symmetry": "Bg", "kinetic_energy_and_motion": "O 67%, P 30%; bends P₂O₇ groups"}, {"frequency_cm-1": 556, "symmetry": "Ag", "kinetic_energy_and_motion": "O 71%, P 24%; bends P₂O₇ groups"}, {"frequency_cm-1": 580, "symmetry": "Bg", "kinetic_energy_and_motion": "O 85%; bends P₂O₇ groups"}, {"frequency_cm-1": 709, "symmetry": "Ag", "kinetic_energy_and_motion": "P 63%, O 37%; stretches P–O symmetrically"}, {"frequency_cm-1": 711, "symmetry": "Bg", "kinetic_energy_and_motion": "P 60%, O 40%; stretches P–O symmetrically"}, {"frequency_cm-1": 1037, "symmetry": "Bg", "kinetic_energy_and_motion": "O 80%, P 20%; stretches P–O symmetrically"}, {"frequency_cm-1": 1043, "symmetry": "Ag", "kinetic_energy_and_motion": "O 81%, P 19%; stretches P–O symmetrically"}, {"frequency_cm-1": 1064, "symmetry": "Ag", "kinetic_energy_and_motion": "O 56%, P 44%; stretches P–O antisymmetrically"}, {"frequency_cm-1": 1092, "symmetry": "Ag", "kinetic_energy_and_motion": "O 58%, P 42%; stretches P–O antisymmetrically"}, {"frequency_cm-1": 1095, "symmetry": "Bg", "kinetic_energy_and_motion": "O 58%, P 42%; stretches P–O antisymmetrically"}, {"frequency_cm-1": 1108, "symmetry": "Bg", "kinetic_energy_and_motion": "O 58%, P 42%; stretches P–O antisymmetrically"}], "optical_modes_by_where_symmetry_allows_them": {"Raman": "15Ag + 15Bg", "infrared": "17Au + 16Bu"}}, "structure": {"cell": {"a": 4.509, "b": 9.991, "c": 5.459, "beta": 97.06}, "sites": [["Fe", "4e", 0.3853, 0.1568, 0.5992], ["P", "4e", 0.1444, 0.6104, 0.3452], ["O", "2a", 0, 0, 0], ["O", "4e", 0.1114, 0.2004, 0.2603], ["O", "4e", 0.288, 0.5381, 0.1432], ["O", "4e", 0.3793, 0.6812, 0.524]], "relaxed_in": "r²SCAN+U (U = 2.5 eV on Fe)", "starting_structure": "a measured one from the Crystallography Open Database"}, "ground_state": {"method": "r²SCAN+U", "program": "dft", "energy_above_hull_meV_per_atom": 0, "magnetic_order": "antiferromagnetic"}, "notes_on_the_results": {"notes": ["The lines' areas aren't calculated. The DFT code gives a magnet's only in a GGA, and in PBEsol without a U this one has no gap, or almost none.", "A separate calculation of its harmonic spectrum, by frozen waves, found no imaginary mode at its own wavevectors.", "The remaining notes are on the crystal's structure and ground state.", "Its volume ends 7% larger than in the measured structure from which it began, which is beyond the usual error."]}, "run_times": {"this_property": ["r²SCAN+U finite-difference Γ-point phonons with their ground state (22 atoms, 40 k-points, spin-polarised): 44 min on 16 vCPUs (AMD EPYC).", "PBEsol single point (22 atoms, 40 k-points, spin-polarised): 41 s on 4 vCPUs (Intel Xeon).", "Together these used 12 vCPU-hours."]}}